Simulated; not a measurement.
{"formula": "SiO2", "space_group": "P4_12_12", "property": "orbital make-up of the electronic states", "method": {"name": "r²SCAN, with Löwdin's projections of the states", "program": "our DFT code", "known_error": "In our tests on 61 crystals, our DFT code and VASP agreed within 0.05 eV on a centre and 1 point on a share nine times in ten, but another choice of orbitals often changes a share by 10 to 60% of itself, and typically moves a centre by 0.1 eV, or by 0.3 for an early metal's d and 0.7 for a metal's p."}, "notes": ["Our DFT code projects the states on free atoms' orbitals, made orthogonal by Löwdin's method, and our own script averages over energy, so counts and shares are approximate.", "A shell's centre is the mean energy of the middle 80% of its filled states, over all its element's atoms, and its marks are the means around their 10% and 90% points. Its count includes its share of the bonds, so a formally empty shell has one too.", "What a shell has below the lowest energy that is counted, as in the 2s bands of N, O and F, is left out, so its count can be short.", "Energies are from the valence-band top, and states are counted down to −12 eV. A shell may have gaps between its marks, so its centre is a mean and needn't be a level. Weight in a distant band can pull a mark far out, and the centre too.", "The shares of the highest filled and the lowest empty state are means over any states that are degenerate with them. Those within 0.3 eV can differ, since a flatter band nearby can outweigh that state.", "The remaining notes are on the crystal's structure and ground state.", "A real form can lie above another if it is made at high pressure or temperature. DFT can also misrank two forms, as r²SCAN puts rutile above anatase, and hcp Co above bcc.", "The gap in r²SCAN is typically 20 to 30% too narrow, by our tests."], "caution": "Some of these results are doubtful; see the notes after them.", "values": {"filled_shells": {"Si 3p": {"electrons_per_atom": 0.9, "centre_eV": -4.64, "lower_mark_eV": -6.8, "upper_mark_eV": -1.9}, "O 2p": {"electrons_per_atom": 5.2, "centre_eV": -2.76, "lower_mark_eV": -6.8, "upper_mark_eV": -0.6}}, "shares_within_0.3_eV_of_the_valence_band_top_percent": {"O 2p": 98, "Si 3p": 1, "the rest": 1}, "shares_within_0.3_eV_of_the_conduction_band_bottom_percent": {"Si 3p": 6, "O 2p": 3, "the rest": 91}, "shares_of_the_highest_filled_state_percent": {"O 2p": 99, "the rest": 1}, "shares_of_the_lowest_empty_state_percent": {"O 2p": 2, "the rest": 98}}, "structure": {"cell": {"a": 4.984, "c": 6.926}, "sites": [["Si", "4a", 0.1982, 0.1982, 0], ["O", "8b", 0.1081, 0.7616, 0.4309]], "relaxed_in": "r²SCAN", "starting_structure": "a measured one from the Crystallography Open Database"}, "ground_state": {"method": "r²SCAN", "program": "our DFT code", "energy_above_hull_meV_per_atom": 7, "magnetic_order": "none"}, "notes_on_the_results": {"notes": ["The rest of the states lies in shells that aren't named, such as most elements' outer s, or in no orbital, as between the atoms. At the conduction-band bottom it is so large that the named shells are a poor description.", "The remaining notes are on the crystal's structure and ground state.", "The crystal lies 7 meV per atom above another structure of this formula, a measured one (COD 9005017) in space group P3_221."]}, "run_times": {"this_property": ["Our DFT code, r²SCAN single point with density of states (12 atoms, 100 k-points, 968-point k-mesh for the density of states): 13 s on 16 vCPUs (AMD EPYC)."]}}